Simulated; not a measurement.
{"formula": "HfZrSbP", "space_group": "P-3m1", "property": "electric field gradients and quadrupole couplings", "method": {"name": "r²SCAN", "program": "dft", "known_error": "In our tests on 74 crystals, 83 quadrupole couplings of various elements lay typically 10% from the measured ones, and within 25% four times in five, though small ones can be far off."}, "notes": ["The gradients are for atoms at rest. Vzz is the tensor's principal value of largest size. A coupling is the size of eQVzz/h, for the isotope's tabulated quadrupole moment Q (Stone, IAEA, INDC(NDS)-0833, 2021). A site's number counts its element's sites in the structure's order.", "Spin–orbit coupling is left out, which can move the gradients at and beside Hf and Sb. In our tests it moved some heavy elements' by next to nothing, and Bi's in Bi₂Se₃ by over half."], "caution": "Some of these results are doubtful; see the notes after them.", "values": {"sites": {"Hf": {"Vzz_1e21_V_per_m2": -5.85, "asymmetry": 0.0, "isotope": "177Hf", "quadrupole_coupling_size_MHz": 477, "highest_NQR_line_MHz": 102}, "Zr": {"Vzz_1e21_V_per_m2": -1.57, "asymmetry": 0.0, "isotope": "91Zr", "quadrupole_coupling_size_MHz": 6.69, "highest_NQR_line_MHz": 2.01}, "Sb": {"Vzz_1e21_V_per_m2": -4.16, "asymmetry": 0.0, "Vzz_axis": "along c", "isotope": "121Sb", "quadrupole_coupling_size_MHz": 54.6, "highest_NQR_line_MHz": 16.4}, "P1": {"Vzz_1e21_V_per_m2": 0.15, "asymmetry": 0.0}, "P2": {"Vzz_1e21_V_per_m2": 0.58, "asymmetry": 0.0}}}, "structure": {"cell": {"a": 3.824, "c": 13.212}, "sites": [["Hf", "2d", "1/3", "2/3", 0.1015], ["Zr", "2d", "1/3", "2/3", 0.3962], ["Sb", "2d", "1/3", "2/3", 0.753], ["P", "1a", 0, 0, 0], ["P", "1b", 0, 0, 0.5]], "relaxed_in": "r²SCAN", "starting_structure": "a calculated one from the Open Quantum Materials Database"}, "ground_state": {"method": "r²SCAN", "program": "dft", "energy_above_hull_meV_per_atom": 0, "magnetic_order": "none"}, "notes_on_the_results": {"notes": ["By Löwdin's projections, Sb's p orbital along the axis of Vzz holds 1.28 electrons, and the two across it 1.22 each on average. These counts move charge from anions to cations, so they compare only between sites with like neighbours, and to about 0.03 electron. In our tests an imbalance of under 0.2 electron followed the gradient poorly.", "At Hf, Zr, P1 and P2, a coarser mesh of k-points may change the gradient by up to a quarter, or by 0.04 × 10²¹ V/m² where it is small."]}, "run_times": {"this_property": ["r²SCAN single point with electric field gradients, 2 runs (8 atoms): 13 s (1,445 k-points) and 34 s (3,087 k-points) on 16 vCPUs (Intel Xeon).", "r²SCAN single point (8 atoms, 676 k-points): 31 s on 4 vCPUs (Intel Xeon).", "Together these used 15 vCPU-minutes."]}}